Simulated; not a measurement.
{"material": "amorphous SiO₂/largely crystalline HfO₂ with an oxide layer of 75% Ga and 25% C", "family": "dipole layers between amorphous silica and largely crystalline hafnia", "design": {"dopant": "C", "codopant": "Ga", "share": 75}, "added_cations_1e14_per_cm2": {"C": 1.81, "Ga": 5.44}, "method": "Learned potentials made this structure. NEP89 quenched the two films, and PET-MAD relaxed them, and then, with every mass set to 25 u, melted the middle of the stack at 5000 K, held it at 3200 K for 4.5 ps, cooled it to 1400 K in 9 ps and then to 100 K, and relaxed it. r²SCAN at 500 eV (PAW, Γ point, dipole correction) then relaxed it for up to 12 steps, towards 0.12 eV/Å. Atoms tagged 0 stayed where the potentials put them, and those tagged 2 moved as one body. The undoped stacks' and crystalline oxides' values were calculated beforehand in the DFT code, with the same PAW files. A threshold shift is the vacuum step of a blank, which is the same stack with a layer of HfO₂, less this stack's. In trials with C alone, no chain of bonds joined the silica to the hafnia in 12 of 16 cells. The shift of such a cell is that of two separate faces with the oxide between them, and not of a bonded gate stack. About half of the carbon was free CO₂.", "check_against_measurements": "This method missed its check: for six elements, differences between mean shifts were 0.32 V off, where 0.25 was allowed and predicting no change gives 0.44. That supports a large change's direction, and not its size. The other quantities are unchecked. No measured shift was compared for C. No measured shift was compared for Ga.", "limits": "There is no silicon channel, gate metal or fixed charge, and the layer was put at the interface by hand. The potentials have no explicit long-range electrostatics. PET-MAD's energies favour large dipoles more than r²SCAN's do, so it probably exaggerates differences between layers. The slab's free faces can set its gap. The melt's height is fixed by an assumed volume for each oxide, which the added thickness mostly repeats.", "note": "This is one small glass. Its step scatters from glass to glass by 0.6 to 1.2 V, depending on the layer, so only the mean of many is a prediction. A state's shares are as the DFT code divides it among the atoms, and another division would give other shares.", "zero_of_the_shifts": "The blank only adds HfO₂ to HfO₂, which should shift nothing, yet its vacuum step lies 0.26 ± 0.05 V from that of the stack with no layer, for an unknown cause. So the zero of these shifts is unsure by about that much, and those from the blank were mostly more negative than the measured ones.", "threshold_shift_of_all_cells_V": {"mean": 0.051, "standard_error": 0.082, "cells": 126, "mean_from_the_stack_with_no_layer": 0.314}, "r2SCAN": {"vacuum_step_hafnia_less_silica_eV": -1.716, "slab_gap_eV": 3.658, "highest_filled_state_shares": {"O": 0.94, "Si": 0.01, "Hf": 0.03, "Ga": 0.02, "C": 0.0}, "lowest_empty_state_shares": {"O": 0.54, "Si": 0.05, "Hf": 0.02, "Ga": 0.4, "C": 0.0}, "threshold_shift_V": 0.545, "largest_force_left_eV_per_angstrom": 0.109, "dopants": {"C": {"effective_coordination_number": 1.98, "oxygen_bond_angstrom": 1.162, "share_of_its_oxygens_on_Si": 0.0, "share_of_its_oxygens_on_Hf": 0.25}, "Ga": {"effective_coordination_number": 3.77, "oxygen_bond_angstrom": 1.85, "share_of_its_oxygens_on_Si": 0.35, "share_of_its_oxygens_on_Hf": 0.55}}, "Si_O_Si_bridges": 44, "oxygens_on_one_Si": 8, "O_O_bonds": 0}, "structure_from_the_learned_potentials": {"cell_angstrom": [10.5, 10.5, 29.0], "elements": "O O O O O Si Si O O O O O O O Si O O Si O O O Si Si Si Si O O Si O O O Si O Si O O O O O O O Si O O O Si O Si O O Si Si O O Si O Si O O Si Si O O O Si O Si O O Si O Si Hf Hf Hf Hf Hf O O O O Hf O O Hf O Hf Hf Hf O O O O Hf O Hf O O O O O O O O O O O O O O O Hf Hf O Hf O Hf O O O Hf O Hf O O O O Hf O Hf O Hf Hf Hf O O O O O O O O O Hf O Ga O Ga O O Ga O O C O O C Ga Ga O O O Ga O O", "tags": "111011110011111000011110100010110000011011011000010000010010110001100001212121212122212122111222111222212211211212212212111122111111212212212211111111111111111111111", "positions_angstrom": [[2.971, 7.858, 13.332], [1.899, 7.829, 10.486], [1.989, 4.657, 10.074], [6.349, 4.383, 5.736], [7.072, 9.03, 9.159], [3.88, 8.599, 16.417], [1.181, 4.901, 11.493], [2.883, 7.285, 16.261], [3.03, 7.819, 6.088], [0.044, 4.913, 8.467], [10.265, 0.191, 10.056], [8.158, 2.89, 12.122], [5.523, 9.998, 10.965], [7.451, 5.152, 11.088], [0.322, 7.753, 10.971], [4.617, 9.996, 6.257], [5.6, 1.878, 5.742], [1.66, 4.864, 8.523], [2.139, 3.711, 7.491], [0.159, 6.222, 11.451], [6.967, 7.798, 11.489], [7.73, 3.599, 10.736], [2.457, 8.925, 9.405], [7.954, 4.515, 6.0], [6.382, 6.369, 10.932], [3.749, 8.804, 8.437], [10.024, 2.492, 7.422], [2.183, 3.877, 5.87], [6.475, 2.983, 9.949], [4.959, 3.397, 7.816], [10.5, 8.975, 12.062], [9.698, 2.769, 12.708], [3.728, 3.622, 5.44], [8.817, 10.15, 6.136], [9.662, 0.844, 5.405], [1.021, 2.878, 5.274], [1.15, 9.013, 8.435], [5.023, 6.074, 11.71], [6.24, 6.555, 9.312], [2.187, 6.271, 7.928], [0.284, 3.592, 11.82], [4.152, 0.375, 11.02], [5.723, 0.973, 8.215], [9.773, 8.161, 9.766], [2.862, 10.183, 10.336], [6.803, 7.678, 8.287], [1.872, 5.429, 5.461], [10.202, 9.527, 8.919], [5.679, 7.827, 7.118], [3.87, 0.355, 12.648], [5.149, 3.364, 6.188], [10.038, 2.383, 5.794], [9.385, 9.998, 7.638], [8.171, 4.303, 7.616], [5.798, 0.552, 6.633], [4.298, 1.792, 10.209], [9.48, 3.697, 8.364], [8.848, 3.365, 5.254], [10.028, 1.147, 12.557], [4.233, 8.568, 6.923], [6.95, 9.258, 10.764], [9.014, 3.258, 9.81], [7.244, 10.468, 6.253], [8.555, 5.945, 5.484], [9.135, 7.288, 6.203], [2.296, 5.132, 12.578], [5.328, 2.325, 9.036], [8.223, 7.359, 7.562], [0.26, 7.228, 6.381], [1.817, 6.752, 6.416], [8.934, 8.699, 5.402], [9.736, 10.382, 11.585], [1.006, 1.378, 23.31], [5.179, 4.892, 19.52], [3.6, 3.128, 22.225], [10.462, 8.219, 19.615], [8.848, 6.628, 22.201], [3.859, 3.163, 20.062], [2.484, 4.877, 21.929], [4.038, 1.393, 18.132], [7.729, 4.879, 21.917], [2.696, 2.85, 18.291], [4.971, 3.132, 23.698], [7.413, 10.122, 23.735], [6.265, 1.376, 23.321], [3.02, 9.92, 16.633], [3.601, 6.63, 22.222], [7.762, 3.152, 18.181], [8.846, 10.128, 22.2], [2.157, 3.126, 23.746], [6.68, 1.272, 18.058], [1.555, 1.064, 18.692], [3.904, 6.677, 20.074], [6.266, 4.878, 23.318], [10.215, 3.128, 23.676], [1.01, 4.875, 23.312], [3.576, 4.958, 18.043], [9.172, 1.475, 18.139], [1.719, 8.727, 18.777], [5.01, 1.384, 21.739], [5.011, 8.378, 21.738], [7.414, 6.628, 23.732], [2.156, 6.628, 23.738], [3.944, 10.05, 19.99], [7.73, 8.377, 21.914], [10.257, 1.381, 21.72], [6.341, 3.172, 19.74], [9.063, 4.804, 18.217], [10.258, 8.382, 21.722], [8.68, 6.034, 15.999], [8.701, 10.105, 16.218], [6.267, 8.375, 23.316], [2.595, 6.862, 18.52], [7.414, 3.129, 23.734], [1.009, 8.379, 23.309], [6.415, 6.597, 19.81], [3.599, 10.131, 22.221], [4.97, 10.131, 23.693], [1.092, 3.359, 19.455], [2.155, 10.129, 23.742], [7.896, 10.269, 18.383], [9.053, 6.647, 20.066], [5.327, 1.391, 19.635], [9.41, 10.077, 19.902], [10.216, 6.629, 23.676], [4.97, 6.63, 23.698], [9.116, 3.168, 20.119], [5.488, 8.399, 19.657], [4.397, 8.144, 17.926], [7.836, 6.505, 18.256], [0.281, 8.342, 15.395], [10.442, 4.966, 19.603], [8.847, 3.129, 22.202], [10.404, 1.607, 19.641], [2.482, 1.38, 21.926], [10.258, 4.876, 21.724], [7.786, 3.124, 16.254], [2.485, 8.382, 21.928], [5.008, 4.883, 21.739], [1.065, 5.807, 17.575], [10.214, 10.134, 23.675], [7.729, 1.377, 21.923], [1.169, 6.569, 19.994], [2.61, 5.058, 15.932], [9.691, 3.402, 14.176], [10.329, 6.81, 16.341], [0.096, 0.712, 15.46], [1.604, 7.559, 14.535], [7.021, 8.446, 18.122], [5.515, 2.813, 13.685], [3.787, 6.017, 13.002], [1.041, 5.834, 14.949], [4.048, 5.304, 14.644], [6.191, 3.715, 13.89], [8.124, 10.143, 11.439], [6.56, 10.151, 19.965], [9.678, 0.137, 15.823], [8.639, 4.351, 15.291], [2.827, 10.275, 18.428], [6.508, 4.95, 17.949], [9.564, 7.798, 17.885], [4.838, 8.86, 15.127], [3.978, 9.395, 13.639], [6.888, 4.643, 14.061], [2.277, 3.21, 16.42]]}, "structure_after_r2SCAN": {"cell_angstrom": [10.5, 10.5, 29.0], "elements": "O O O O O Si Si O O O O O O O Si O O Si O O O Si Si Si Si O O Si O O O Si O Si O O O O O O O Si O O O Si O Si O O Si Si O O Si O Si O O Si Si O O O Si O Si O O Si O Si Hf Hf Hf Hf Hf O O O O Hf O O Hf O Hf Hf Hf O O O O Hf O Hf O O O O O O O O O O O O O O O Hf Hf O Hf O Hf O O O Hf O Hf O O O O Hf O Hf O Hf Hf Hf O O O O O O O O O Hf O Ga O Ga O O Ga O O C O O C Ga Ga O O O Ga O O", "tags": "111011110011111000011110100010110000011011011000010000010010110001100001212121212122212122111222111222212211211212212212111122111111212212212211111111111111111111111", "positions_angstrom": [[3.087, 7.86, 13.269], [1.913, 7.83, 10.48], [2.006, 4.66, 10.068], [6.349, 4.383, 5.736], [7.063, 9.02, 9.173], [4.066, 8.616, 16.354], [1.203, 4.892, 11.489], [3.042, 7.32, 16.215], [3.03, 7.819, 6.088], [0.044, 4.913, 8.467], [10.242, 0.189, 10.054], [8.176, 2.889, 12.121], [5.511, 9.989, 10.982], [7.508, 5.152, 11.063], [0.337, 7.75, 10.968], [4.617, 9.996, 6.257], [5.6, 1.878, 5.742], [1.66, 4.864, 8.523], [2.139, 3.711, 7.491], [0.192, 6.221, 11.463], [6.916, 7.777, 11.492], [7.748, 3.588, 10.73], [2.459, 8.933, 9.402], [7.954, 4.515, 6.0], [6.404, 6.334, 10.9], [3.749, 8.804, 8.437], [10.024, 2.492, 7.422], [2.183, 3.877, 5.87], [6.479, 2.981, 9.955], [4.959, 3.397, 7.816], [10.512, 8.972, 12.054], [9.723, 2.765, 12.686], [3.728, 3.622, 5.44], [8.817, 10.15, 6.136], [9.662, 0.844, 5.405], [1.021, 2.878, 5.274], [1.15, 9.013, 8.435], [5.039, 5.954, 11.623], [6.264, 6.531, 9.288], [2.187, 6.271, 7.928], [0.301, 3.58, 11.78], [4.146, 0.389, 11.017], [5.723, 0.973, 8.215], [9.784, 8.155, 9.766], [2.861, 10.192, 10.33], [6.803, 7.678, 8.287], [1.872, 5.429, 5.461], [10.202, 9.527, 8.919], [5.679, 7.827, 7.118], [3.868, 0.379, 12.643], [5.149, 3.364, 6.188], [10.038, 2.383, 5.794], [9.385, 9.998, 7.638], [8.171, 4.303, 7.616], [5.798, 0.552, 6.633], [4.3, 1.798, 10.203], [9.48, 3.697, 8.364], [8.848, 3.365, 5.254], [10.029, 1.139, 12.548], [4.233, 8.568, 6.923], [6.936, 9.241, 10.778], [9.02, 3.227, 9.8], [7.244, 10.468, 6.253], [8.555, 5.945, 5.484], [9.135, 7.288, 6.203], [2.325, 5.105, 12.576], [5.332, 2.329, 9.034], [8.223, 7.359, 7.562], [0.26, 7.228, 6.381], [1.817, 6.752, 6.416], [8.934, 8.699, 5.402], [9.732, 10.37, 11.584], [1.257, 1.431, 23.258], [5.393, 4.948, 19.47], [3.852, 3.181, 22.173], [10.686, 8.271, 19.568], [9.1, 6.681, 22.15], [4.086, 3.213, 20.012], [2.735, 4.929, 21.877], [4.254, 1.437, 18.077], [7.98, 4.932, 21.865], [2.912, 2.898, 18.252], [5.222, 3.185, 23.646], [7.665, 10.175, 23.683], [6.517, 1.429, 23.269], [3.227, 9.951, 16.57], [3.853, 6.682, 22.17], [7.962, 3.196, 18.127], [9.098, 10.18, 22.149], [2.409, 3.178, 23.694], [6.893, 1.312, 18.009], [1.783, 1.102, 18.681], [4.132, 6.732, 20.019], [6.517, 4.93, 23.266], [10.467, 3.18, 23.625], [1.261, 4.928, 23.26], [3.769, 5.001, 17.997], [9.387, 1.522, 18.073], [1.943, 8.777, 18.734], [5.262, 1.437, 21.688], [5.262, 8.431, 21.686], [7.666, 6.681, 23.681], [2.408, 6.681, 23.687], [4.17, 10.09, 19.926], [7.981, 8.43, 21.862], [10.509, 1.434, 21.668], [6.56, 3.225, 19.682], [9.262, 4.845, 18.159], [10.51, 8.435, 21.67], [8.83, 6.1, 15.976], [8.848, 10.144, 16.145], [6.518, 8.428, 23.265], [2.801, 6.9, 18.478], [7.665, 3.182, 23.683], [1.261, 8.432, 23.257], [6.638, 6.649, 19.77], [3.85, 10.184, 22.169], [5.221, 10.184, 23.641], [1.297, 3.405, 19.382], [2.406, 10.181, 23.69], [8.11, 10.314, 18.34], [9.282, 6.693, 20.013], [5.549, 1.439, 19.576], [9.633, 10.129, 19.851], [10.468, 6.682, 23.624], [5.221, 6.682, 23.646], [9.345, 3.219, 20.067], [5.704, 8.444, 19.594], [4.61, 8.163, 17.854], [8.038, 6.557, 18.207], [0.44, 8.383, 15.357], [10.653, 5.013, 19.538], [9.098, 3.182, 22.15], [10.616, 1.656, 19.581], [2.734, 1.433, 21.875], [10.509, 4.929, 21.672], [7.89, 3.192, 16.207], [2.736, 8.434, 21.876], [5.26, 4.935, 21.687], [1.252, 5.845, 17.548], [10.465, 10.186, 23.623], [7.981, 1.43, 21.872], [1.389, 6.619, 19.945], [2.763, 5.086, 15.896], [9.758, 3.42, 14.143], [10.498, 6.853, 16.308], [0.263, 0.719, 15.381], [1.746, 7.582, 14.492], [7.223, 8.495, 18.069], [5.595, 2.922, 13.771], [3.833, 5.989, 12.932], [1.177, 5.864, 14.938], [4.172, 5.335, 14.584], [6.267, 3.835, 13.949], [8.119, 10.109, 11.459], [6.786, 10.199, 19.915], [9.838, 0.16, 15.754], [8.757, 4.419, 15.259], [3.051, 10.321, 18.359], [6.698, 5.014, 17.902], [9.772, 7.857, 17.849], [4.994, 8.854, 15.038], [4.096, 9.397, 13.58], [6.98, 4.764, 14.079], [2.442, 3.246, 16.396]]}, "run_times": ["melt and quench of 2 cells with the learned potential PET-MAD, 64 runs (165 atoms): 2,053 to 5,381 s each on 4 vCPUs (AMD EPYC, Intel Xeon).", "r²SCAN relaxation, 126 runs (165 atoms): 139 to 1,157 s each on 16 vCPUs (AMD EPYC, Intel Xeon).", "HSE06 single point, 4 runs (165 atoms): 400 to 751 s each on 16 vCPUs (AMD EPYC, Intel Xeon)."]}